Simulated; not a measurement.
{"formula": "Cs3InSb2", "space_group": "Ibam", "property": "orbital make-up of the electronic states", "method": {"name": "r²SCAN+rVV10, with Löwdin's projections of the states", "program": "our DFT code", "known_error": "In our tests on 61 crystals, our DFT code and VASP agreed within 0.05 eV on a centre and 1 point on a share nine times in ten, but another choice of orbitals often changes a share by 10 to 60% of itself, and typically moves a centre by 0.1 eV, or by 0.3 for an early metal's d and 0.7 for a metal's p."}, "notes": ["Our DFT code projects the states on free atoms' orbitals, made orthogonal by Löwdin's method, and our own script averages over energy, so counts and shares are approximate.", "A shell's centre is the mean energy of the middle 80% of its filled states, over all its element's atoms, and its marks are the means around their 10% and 90% points. Its count includes its share of the bonds, so a formally empty shell has one too.", "Energies are from the valence-band top, and states are counted down to −17 eV. A shell may have gaps between its marks, so its centre is a mean and needn't be a level. Weight in a distant band can pull a mark far out, and the centre too.", "The shares of the highest filled and the lowest empty state are means over any states that are degenerate with them. Those within 0.3 eV can differ, since a flatter band nearby can outweigh that state.", "The empty d shell of Cs isn't projected on, so the other atoms' shares take in part of that weight.", "These states are calculated without spin–orbit coupling, which would split Cs 5p, In 5p and Sb 5p.", "The remaining notes are on the crystal's structure and ground state.", "Without spin–orbit coupling, a narrow gap in r²SCAN+rVV10 of a compound of Sb, Te, Hg or Tl can be too wide as well as too narrow."], "caution": "Some of these results are doubtful; see the notes after them.", "values": {"filled_shells": {"Cs 5p": {"electrons_per_atom": 6.0, "centre_eV": -9.69, "lower_mark_eV": -10.2, "upper_mark_eV": -9.2}, "In 5s": {"electrons_per_atom": 1.2, "centre_eV": -5.14, "lower_mark_eV": -9.2, "upper_mark_eV": -4.0}, "In 5p": {"electrons_per_atom": 1.9, "centre_eV": null, "lower_mark_eV": null, "upper_mark_eV": -0.9}, "Sb 5s": {"electrons_per_atom": 1.7, "centre_eV": -8.02, "lower_mark_eV": -9.7, "upper_mark_eV": -5.4}, "Sb 5p": {"electrons_per_atom": 4.2, "centre_eV": -1.03, "lower_mark_eV": -3.5, "upper_mark_eV": -0.2}}, "shares_within_0.3_eV_of_the_valence_band_top_percent": {"Sb 5p": 89, "In 5p": 1, "the rest": 9}, "shares_within_0.3_eV_of_the_conduction_band_bottom_percent": {"Sb 5p": 20, "In 5s": 16, "Sb 5s": 9, "In 5p": 2, "the rest": 52}, "shares_of_the_highest_filled_state_percent": {"Sb 5p": 93, "the rest": 7}, "shares_of_the_lowest_empty_state_percent": {"Sb 5s": 23, "Sb 5p": 4, "In 5s": 2, "the rest": 70}}, "structure": {"cell": {"a": 8.871, "b": 16.301, "c": 7.633}, "sites": [["Cs", "4a", 0, 0, 0.25], ["Cs", "8j", 0.2215, 0.3293, 0], ["In", "4b", 0.5, 0, 0.25], ["Sb", "8j", 0.1782, 0.5955, 0]], "relaxed_in": "r²SCAN+rVV10", "starting_structure": "a calculated one from the Open Quantum Materials Database"}, "ground_state": {"method": "r²SCAN+rVV10", "program": "our DFT code", "energy_above_hull_meV_per_atom": 0, "magnetic_order": "none"}, "notes_on_the_results": {"notes": ["Part of In 5p lies far down, among the s bands, which pull its lower mark down to −9.0 eV, and can pull its centre too, which comes out at −3.27 eV, so neither is given as a value.", "The highest energy at which Cs 5p holds most of the states is −9.11 eV, and the next band begins 0.15 eV above that.", "The rest of the states lies in shells that aren't named, such as most elements' outer s, or in no orbital, as between the atoms. At the conduction-band bottom it is so large that the named shells are a poor description. Most metals' empty p shells aren't projected on, so their neighbours' counts and shares take in part of that weight."]}, "run_times": {"this_property": ["Our DFT code, r²SCAN+rVV10 single point with density of states (12 atoms, 5×5×5 k-mesh, 8×8×8 k-mesh for the density of states): 2.2 min on 16 vCPUs (Intel Xeon)."]}}